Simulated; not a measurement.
{"formula": "SrSiH6", "space_group": "R-3m", "property": "refractive index and optical absorption", "method": {"name": "r²SCAN by independent particles, moved to HSE06's gap, without excitons, local fields, phonons or spin–orbit coupling", "program": "dft", "known_error": "In our tests on 54 crystals with direct gaps over 1.2 eV, it missed the refractive index measured below the gap by 3% on average, while Abbe numbers were about a quarter too high, and absorption near the edge was often only half the measured."}, "notes": ["The onsets share the error of HSE06's gap. In our tests on 150 semiconductors to which it gave 1 to 4 eV, HSE06 missed the measured gap by 0.3 eV on average, and was up to about 1 eV too narrow in ionic ones.", "Coordinates of k are in the reciprocal axes of the conventional cell.", "The remaining notes are on the crystal's structure and ground state.", "The gap in r²SCAN is typically 20 to 30% too narrow, by our tests."], "caution": "The crystal's structure or ground state is in some doubt; see the notes after the results.", "values": {"refractive_index_at_long_wavelengths": 1.98, "electronic_permittivity": 3.94, "refractive_index_at_589_nm": 2.05, "refractive_index_at_589_nm_by_polarisation": {"across c": 2.02, "along c": 2.1}, "birefringence_at_long_wavelengths": 0.068, "birefringence_at_589_nm": 0.075, "abbe_number": 22, "onset_of_direct_absorption_at_1_per_μm_eV": 3.95, "onset_above_band_gap_eV": 1.02, "onset_of_direct_absorption_at_10_per_μm_eV": 4.97, "direct_absorption_at_589_nm_per_μm": 0, "efficiency_of_an_ideal_solar_cell_0.5_μm_thick_by_direct_absorption_percent": 0.0}, "structure": {"cell": {"a": 6.592, "c": 6.221}, "sites": [["Sr", "3a", 0, 0, 0], ["Si", "3b", 0, 0, 0.5], ["H", "18h", 0.1117, 0.8883, 0.6526]], "relaxed_in": "r²SCAN", "starting_structure": "a calculated one from the Alexandria database"}, "ground_state": {"method": "r²SCAN", "program": "dft", "energy_above_hull_meV_per_atom": 6, "magnetic_order": "none"}, "notes_on_the_results": {"notes": ["Every transition is moved up by 0.54 eV, which makes the least direct gap 3.94 eV, as in HSE06. The band gap in HSE06 is 2.93 eV, and without phonons nothing is absorbed between the two.", "The transition across r²SCAN's least direct gap, at a point near k = (0, 0, 0.3), is allowed: its Kane energy 2|p|²/m is 1.97 eV, as a mean over polarisations (3.0 across c and 0.00 along c). That is summed over the 2 transitions within about 0.03 eV of the lowest.", "Some polarisation reaches 1 per μm at 3.94 eV, and at 4.18 eV all of them do, a spread of 0.25 eV. By axis, it is first reached at 3.94 eV across c and 4.18 eV along c.", "Up to 11 eV, the mean ε₂, smoothed by 0.1 eV, has peaks of 4.3 at 5.6 eV, 6.2 at 8.0 eV and 4.1 at 10.4 eV.", "Sunlight (AM1.5G) offers 2.3 mA/cm² above the band gap of 2.93 eV, of which a film 500 nm thick on a mirror, with no reflection at its front, absorbs 0.0 by direct transitions. With only the radiative loss of a perfect absorber with that gap, a film's efficiency would be 0.0%. With so indirect a gap a real film also absorbs with a phonon's help, as silicon does, and could be far more efficient.", "The remaining notes are on the crystal's structure and ground state.", "The crystal lies 6 meV per atom above another structure of this formula, one from our own calculations in space group C2/c."]}, "run_times": {"this_property": ["HSE06 single point with band energies (8 atoms, 128 k-points, bands at 2 k-points): 6 s on 16 vCPUs (AMD EPYC).", "r²SCAN single point with independent-particle optics (8 atoms, 250 k-points, 35 bands, k·p interpolation between the k-points): 14 s on 4 vCPUs (Intel Xeon).", "r²SCAN single point with independent-particle optics (8 atoms, 250 k-points, 1 k-point for the optics, 17 empty bands): 4 s on 4 vCPUs (Intel Xeon).", "Together these used 2.8 vCPU-minutes."]}}